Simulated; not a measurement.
{"formula": "Sc2Se3", "space_group": "Fddd", "property": "point defect", "of": {"defect": "interstitial Se"}, "method": {"name": "HSE06 supercell at one k-point, with the atoms held where r²SCAN left them after a search in PBEsol, and corrected for its size", "program": "VASP 6.6.1, with our DFT code for the band gap and the permittivities, and pydefect 0.10.1 for the correction", "known_error": "This sort of defect wasn't checked systematically, but donors' levels deeper than 0.1 eV were 0.3 eV from measured ones on average, and anion vacancies' 0.5 eV."}, "notes": ["Charges from 0 to −2 were calculated, in a supercell of 60 atoms whose images lie 10.9 Å apart. There, at one mean-value k-point, away from Γ, VASP relaxed ten defect structures with PBEsol, and then, with r²SCAN, the best at each charge that the defect held. A relaxation stops, often at its first step in the second functional, once it is predicted to gain under 4 meV more in the first or 8 meV in the second, and that gain is counted. One that runs out of steps may have up to 50 meV left. The size correction (after Kumagai and Oba) uses a static permittivity of 21 to 22 by axis.", "VASP then ran HSE06 on one of the defect's structures and on the perfect cell, with the atoms held. Those are the states that were stable in r²SCAN or might become so, and the hybrid hasn't tested any other charge. The valence-band top is the perfect cell's highest level, moved by r²SCAN's step from its k-point to the true top, and the gap of 1.5 eV is HSE06's by our DFT code.", "Only its likeliest places were calculated, so a lower one may have been missed. Only the nearest neighbours are listed, so longer bonds may be left out."], "structure": {"origin_choice": 2, "cell": {"a": 7.724, "b": 10.88, "c": 23.077}, "sites": [["Sc", "16g", 0.125, 0.125, 0.042], ["Sc", "16g", 0.125, 0.125, 0.3762], ["Se", "16e", 0.3704, 0.125, 0.125], ["Se", "32h", 0.1198, 0.3722, 0.2066]], "relaxed_in": "r²SCAN", "starting_structure": "a calculated one from the Materials Project"}, "values": {"host_band_gap_eV": 1.46, "stable_charges": [0], "further_charges_may_be_stable": true, "transition_levels": []}, "ground_state": {"method": "r²SCAN", "program": "our DFT code", "energy_above_hull_meV_per_atom": 0, "magnetic_order": "none"}, "notes_on_the_results": {"notes": ["The defect is neutral at every Fermi level, with no level found in the gap. No positive state was found to be stable in the gap. No negative state was found to be stable in the gap.", "Counting from the valence-band top, the study from r²SCAN's energies, in the same gap, has no level in the gap.", "At a charge of 0, it has 2 Se at 2.38 to 2.88 Å and 3 Sc at 2.65 to 2.89 Å, and one Se atom has moved 1.3 Å away from it.", "No run was made at a positive charge, since the search stops where PBEsol shows no level of the defect's own for more holes, so such a state isn't ruled out.", "The remaining notes are on the crystal's structure and ground state.", "At its size, the gap in r²SCAN is typically 20 to 40% too narrow, by our tests, and can be under half the real one."]}, "run_times": {"this_property": ["Our DFT code, r²SCAN single point (20 atoms, 25 k-points): 17 s on 4 vCPUs (Intel Xeon Platinum 8488C).", "Our DFT code, HSE06 single point (20 atoms, 32 k-points): 48 min on 32 vCPUs (AMD EPYC).", "Our DFT code, r²SCAN single point with band energies (20 atoms, 63 k-points, bands at 4 k-points): 27 s on 4 vCPUs (AMD EPYC).", "Our DFT code, r²SCAN DFPT Γ-point phonons, permittivity and Born charges with their ground state (20 atoms, 48 k-points, further k-points of its own for the field's response): 8 s on one H100 GPU.", "pydefect, finite-size charge corrections, 4 runs: 3 s each on 4 vCPUs (AMD EPYC), summing to 12 s.", "Its runs, timed or not, include those on the perfect crystal, and the semilocal search for the defect's structures."]}}